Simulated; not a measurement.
{"film": "amorphous InGaZnO₄ of low density (4.75 g/cm³)", "defect": "one H in an oxygen vacancy", "method": "Plane-wave PAW DFT in VASP 6.6.1, with the potentials In_d, Ga_d_GW, Zn, O and H, at 450 eV, in a periodic amorphous cell of about 72 metal atoms, made self-consistent at the one k-point (¼, ¼, ¼). Each run begins with a rough one in PBEsol, which in a charged cell gives a BRMIX warning, as it starts from neutral atoms. Every run is a single point at a structure that r²SCAN relaxed in our DFT code, in a cell that a learned potential had quenched. A defect's structure is a minimum from a search about one site. It needn't be the lowest there, nor its charge the stable one. The cell has one defect for about 100 O, and a uniform background cancels any charge. Its O are matched to the perfect film's by the least movement, which also names any vacant site, and a distance from the defect is from the nearest of that site and its H. r²SCAN and LAK are meta-GGAs, and HSE06 is a screened hybrid. A hyperfine coupling, as ESR or ENDOR sees it, is between the cell's one unpaired electron and a nucleus, with the atoms at rest, scalar relativity and no spin–orbit coupling. It has an isotropic (Fermi contact) part and a dipolar one, and its principal values include both. The core's polarisation is included for O, and left out for the metals. The nuclear g-factors are 5.586 for ¹H, −0.758 for ¹⁷O, 1.231 for ¹¹⁵In, 1.344 for ⁶⁹Ga and 0.350 for ⁶⁷Zn, from PySCF's table. An atom's spin is that within its own sphere, so the atoms' spins add up to less than one, and H's small sphere holds only about 37% of a neutral H atom's. The spread is the share of the atoms over which the spin lies, by the participation ratio of their spins' sizes. The pattern's standard deviation is that in field of all the ESR lines together, resolved splittings included, from the couplings of all the cell's In, Ga and H, taken as those isotopes, over all directions, at a g of 2 and in a much greater field. It isn't one line's width, and where one nucleus gives most of it, ESR may see separate lines. In, Ga and Zn count as bonded to O within 2.65, 2.35 and 2.5 Å, and to H within 2.45, 2.2 and 2.25, and H to O within 1.3.", "film's_making": "The film is modelled by 8 cubic, periodic and stoichiometric cells of 168 atoms, with no surface and no hydrogen of their own. A learned potential cooled each from a melt, at 10 K/ps from 1,900 to 700 K, in a swollen box that it then released, which left it less dense, with wider voids. r²SCAN relaxed the cells to zero pressure, though a cube keeps a shear stress of about 1 GPa, and aged them: it put a vacancy (neutral, and +2) or a proton at each O, or a hydride beside each metal atom, relaxed, undid that and relaxed again, and kept any form that was over 0.04 eV lower with no O–O or metal–metal bond. A wider search can still find lower ones. A sputtered or ALD film isn't made so, and its structure may differ.", "known_errors": "Such a form is almost never the stable one, and many sites have none. Of about 2,100, 99% lay over the mean of the two neighbouring charges in HSE06, and a neutral H atom by 1.7 to 3.2 eV. In eight small radicals in r²SCAN, each element's largest principal values were on average within 3% of those of PySCF with all electrons. In another, whose spin lies in a p orbital of O, r²SCAN's isotropic part there was 50% too large, and HSE06's 4%. At a Zn with spin in its d shell, the core's term that is left out can exceed the isotropic coupling. In six defects' cells in r²SCAN, four k-points moved the largest isotropic coupling by at most 3%, though in three the gap closed, so a larger cell, which wasn't tried, might not hold the electron so. LAK's and HSE06's values are at r²SCAN's structure, and would differ at their own. No second code has repeated a film.", "lab_check": "Against the largest principal values at ten nuclei, of interstitial Zn in ZnSe, H in CaF₂, muonium in MgO and the radicals ZnH, GaO and InO, HSE06's median miss was 5%, with eight within 30%, which passes our bars of 15% and three quarters. r²SCAN's was 5%, and LAK's 6%. But the only Ga and In among them, in GaO and InO, were 46 and 68% too small in HSE06, 30 and 44% in r²SCAN, and 10 and 12% in LAK. We found no measured coupling of a vacancy, or in a film.", "series": "Hyperfine couplings: single H atoms in oxygen vacancies in amorphous InGaZnO₄ of low density (4.75 g/cm³)", "cell": {"name": "cell 7, site 130", "atoms_with_no_defect": "In24 Ga24 Zn24 O96", "side_Å": 13.74, "film's_density_g/cm³": 4.75}, "charge": "0", "hydrogen_is": "H on metal", "metals_about_the_vacant_site_in_the_perfect_film": "In2Ga", "atoms_within_4_Å_of_the_defect_or_described_below,_by_their_numbers_in_this_cell,_xyz_in_Å": "the vacant site: -0.03 0.05 -0.20; H 167: 0.00 0.00 0.00; Ga 39: -0.88 -0.68 1.15; In 18: 0.89 2.13 -0.33; Zn 61: 1.82 -0.15 1.96; O 87: -2.38 0.49 1.27; O 129: 2.44 1.16 0.66; O 112: 1.04 1.59 -2.30; O 119: 0.10 -0.69 2.76; In 20: 1.79 -0.41 -2.52; Ga 45: -1.54 2.10 1.56; O 85: -1.47 -2.37 1.21; O 140: 0.09 2.01 2.37; O 158: -1.02 3.02 0.03; O 107: -2.02 -1.95 -1.76; O 139: 1.03 -2.40 -2.32; O 120: 2.73 -1.71 1.25; Zn 60: -2.93 -2.59 -0.02; In 2: 0.93 2.93 -3.92; Ga 38: 0.74 -4.05 -1.60", "electrons": "one more than O²⁻, OH⁻, H⁻ and H₂ need", "spin's_spread": {"r²SCAN": 0.019, "LAK": 0.02, "HSE06": 0.017}, "atom_with_the_most_spin_in_its_sphere": {"r²SCAN": "In 20", "LAK": "In 20", "HSE06": "In 20"}, "nuclei,_which_are_any_H_and_the_atoms_with_the_most_spin_or_contact_density": [{"nucleus": "¹H of atom 167", "neighbours_(and_how_many_O_each_metal_has)": "Ga at 1.60 Å (3 O), In at 2.33 Å (4 O); nearest O at 2.74 and 2.78 Å", "spin_in_s,_p_and_d": {"r²SCAN": "0.002 0.000 0.000", "LAK": "0.002 0.000 0.000", "HSE06": "0.002 0.000 0.000"}, "isotropic_coupling_MHz": {"r²SCAN": 8.4, "LAK": 8.2, "HSE06": 6.1}, "principal_values_MHz": {"r²SCAN": [6.4, 6.8, 11.9], "LAK": [6.3, 6.6, 11.7], "HSE06": [4.0, 4.4, 10.0]}}, {"nucleus": "¹¹⁵In of atom 20", "neighbours": "O at 2.07, 2.14 and 2.14 Å; nearest metal In at 3.11 Å", "from_the_defect_Å": 2.99, "in_the_perfect_film": "O at 2.10, 2.11, 2.12, 2.14 and 2.15 Å; nearest metal In at 3.09 Å", "moved_from_there_Å": 1.68, "spin_in_s,_p_and_d": {"r²SCAN": "0.229 0.090 0.000", "LAK": "0.234 0.085 -0.004", "HSE06": "0.263 0.086 0.004"}, "isotropic_coupling_MHz": {"r²SCAN": 7301, "LAK": 7345, "HSE06": 7561}, "principal_values_MHz": {"r²SCAN": [7212, 7218, 7474], "LAK": [7251, 7263, 7522], "HSE06": [7467, 7476, 7740]}}, {"nucleus": "¹⁷O of atom 112", "neighbours_(and_how_many_O_each_metal_has)": "In at 2.05 Å (4 O), In at 2.10 Å (5 O), In at 2.14 Å (3 O)", "from_the_defect_Å": 2.82, "in_the_perfect_film": "In at 2.08 Å (5 O), In at 2.08 Å (5 O), In at 2.12 Å (5 O)", "moved_from_there_Å": 0.33, "spin_in_s,_p_and_d": {"r²SCAN": "0.012 0.068 0.000", "LAK": "0.012 0.073 0.000", "HSE06": "0.013 0.067 0.000"}, "isotropic_coupling_MHz": {"r²SCAN": -110, "LAK": -109, "HSE06": -115}, "principal_values_MHz": {"r²SCAN": [-96, -97, -137], "LAK": [-96, -97, -134], "HSE06": [-100, -101, -142]}}, {"nucleus": "¹⁷O of atom 139", "neighbours_(and_how_many_O_each_metal_has)": "Ga at 1.82 Å (4 O), In at 2.12 Å (5 O), In at 2.14 Å (3 O)", "from_the_defect_Å": 3.41, "in_the_perfect_film": "Ga at 1.82 Å (4 O), In at 2.12 Å (5 O), In at 2.14 Å (5 O)", "moved_from_there_Å": 0.05, "spin_in_s,_p_and_d": {"r²SCAN": "0.010 0.053 0.000", "LAK": "0.010 0.059 0.000", "HSE06": "0.011 0.052 0.000"}, "isotropic_coupling_MHz": {"r²SCAN": -94, "LAK": -95, "HSE06": -97}, "principal_values_MHz": {"r²SCAN": [-83, -83, -115], "LAK": [-85, -85, -116], "HSE06": [-86, -86, -118]}}, {"nucleus": "¹¹⁵In of atom 2", "neighbours": "O at 2.08, 2.09, 2.10, 2.20 and 2.27 Å; nearest metal Zn at 3.04 Å", "from_the_defect_Å": 4.8, "in_the_perfect_film": "O at 2.08, 2.09, 2.09, 2.21 and 2.26 Å; nearest metal Zn at 3.04 Å", "moved_from_there_Å": 0.05, "spin_in_s,_p_and_d": {"r²SCAN": "0.007 0.003 0.000", "LAK": "0.006 0.003 0.000", "HSE06": "0.007 0.003 0.000"}, "isotropic_coupling_MHz": {"r²SCAN": 201, "LAK": 164, "HSE06": 181}, "principal_values_MHz": {"r²SCAN": [197, 198, 208], "LAK": [160, 161, 171], "HSE06": [177, 177, 189]}}, {"nucleus": "⁶⁹Ga of atom 38", "neighbours": "O at 1.79, 1.82, 1.83 and 1.85 Å; nearest metal Ga at 2.91 Å", "from_the_defect_Å": 4.41, "in_the_perfect_film": "O at 1.79, 1.82, 1.85 and 1.86 Å; nearest metal Ga at 2.86 Å", "moved_from_there_Å": 0.04, "spin_in_s,_p_and_d": {"r²SCAN": "0.004 0.005 0.001", "LAK": "0.003 0.005 0.001", "HSE06": "0.004 0.005 0.001"}, "isotropic_coupling_MHz": {"r²SCAN": 69.6, "LAK": 61.7, "HSE06": 66.6}, "principal_values_MHz": {"r²SCAN": [65.5, 65.9, 77.4], "LAK": [57.7, 58.0, 69.6], "HSE06": [62.5, 62.8, 74.6]}}, {"nucleus": "¹¹⁵In of atom 18", "neighbours": "O at 2.05, 2.08, 2.09 and 2.13 Å; H at 2.33 Å; nearest metal Ga at 3.08 Å", "from_the_defect_Å": 2.27, "in_the_perfect_film": "O at 2.08, 2.10, 2.12, 2.16 and 2.25 Å; nearest metal Ga at 3.04 Å", "moved_from_there_Å": 0.1, "spin_in_s,_p_and_d": {"r²SCAN": "0.003 0.000 0.000", "LAK": "0.002 0.000 0.000", "HSE06": "0.003 0.001 0.000"}, "isotropic_coupling_MHz": {"r²SCAN": 88.8, "LAK": 65.1, "HSE06": 74.7}, "principal_values_MHz": {"r²SCAN": [87.1, 87.4, 92.0], "LAK": [63.4, 64.0, 67.9], "HSE06": [72.8, 73.2, 78.0]}}], "ESR_pattern's_standard_deviation_mT": {"whole": {"r²SCAN": 749.7, "LAK": 754.1, "HSE06": 776.2}, "without_the_nucleus_that_adds_most": {"r²SCAN": 24.6, "LAK": 19.8, "HSE06": 21.6}}, "run_times": ["r²SCAN single point with spin, and hyperfine couplings, in VASP (168 atoms): 2,802 s on 16 vCPUs (AMD EPYC).", "LAK single point with spin, and hyperfine couplings, in VASP (168 atoms): 3,314 s on 16 vCPUs (AMD EPYC).", "HSE06 single point with spin, and hyperfine couplings, in VASP (168 atoms): 3,261 s on 32 vCPUs (Intel Xeon)."]}